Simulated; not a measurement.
{"series": "AlH2I* → AlH2* + I*, on the clean faces of conductors", "what_changes": "the face", "about": "These values are gathered from the members' own records, and the series may have further members that aren't given here. A pair of members is compared in the methods that have both. The methods disagree on it if two put it in opposite orders, each by more than any stated margin, and it's otherwise too close to tell if one is within that margin. Signs are counted likewise. A percentage is null where the mean size is within the margin. Agreement between methods doesn't show that they're right.", "quantities": [{"quantity": "the reaction's energy, in eV", "methods_and_checks": ["Plane-wave PAW DFT. rev-vdW-DF2 made the structures and vibrations, from starts that learned potentials proposed, and r²SCAN+rVV10, optB88-vdW and RPBE are single points on those structures. optB88-vdW is close kin to rev-vdW-DF2, so their agreement shows little, and RPBE has no dispersion, so it binds large fragments too weakly. A star marks what is adsorbed. Each fragment is alone in its cell on a clean face, where a film that grows is crowded and rough. Energies are electronic, with no zero-point energy unless they say so. Against 9 binding energies of H, O and small molecules on Ru, Rh and Ir, derived from measurements, the mean absolute error was 0.33 eV (29% of the mean size) in rev-vdW-DF2, 0.49 (43%) in r²SCAN+rVV10, 0.33 (29%) in optB88-vdW and 0.29 (25%) in RPBE. In rev-vdW-DF2, all of them were too strong. RPBE's error is mostly that of NH₃ and two alkanes, which it binds too weakly or not at all. In rev-vdW-DF2, 7 differences between them of over 0.2 eV (0.61 on average) were 25% off, and 100% had the right sign. So rev-vdW-DF2 missed our pass mark (0.2 eV and 25%, with differences under 50% off and 85% right in sign). Trends between faces are barely tested. No measured case had a halogen, a precursor or a large ligand, or was on Mo or a compound. In all 26 whole reactions that were checked against tabulated enthalpies (of metal halides, carbonyls and RuO₄), all four methods put the way from the gaseous precursor to the film too far uphill, by a mean 1.6 to 1.9 eV a molecule (47% to 57% of the mean size). Their spread doesn't show this error, and how it's shared among the steps is unknown."], "members": [{"member": "Al₃Sc(111)", "rev-vdW-DF2": -0.46, "r²SCAN+rVV10": -0.43, "optB88-vdW": -0.46, "RPBE": -0.4}, {"member": "Al₃Ta(110)", "rev-vdW-DF2": 0.43, "r²SCAN+rVV10": 0.53, "optB88-vdW": 0.43, "RPBE": 0.43}, {"member": "Al₃Ti(110)", "rev-vdW-DF2": 0.18, "r²SCAN+rVV10": 0.21, "optB88-vdW": 0.17, "RPBE": 0.18}, {"member": "CoAl(110)", "rev-vdW-DF2": -0.18, "r²SCAN+rVV10": -0.17, "optB88-vdW": -0.16, "RPBE": 0.08}, {"member": "Cu(111)", "rev-vdW-DF2": 0.05, "r²SCAN+rVV10": 0.0, "optB88-vdW": 0.06, "RPBE": 0.06}, {"member": "D0₂₃-ZrAl₃(110)", "rev-vdW-DF2": 0.04, "r²SCAN+rVV10": 0.08, "optB88-vdW": 0.07, "RPBE": 0.06}, {"member": "IrAl(110)", "note": "AlH2* is 0.77 eV higher in rev-vdW-DF2 in the lowest pose found with no bond past the usual limit.", "rev-vdW-DF2": 0.0, "r²SCAN+rVV10": 0.05, "optB88-vdW": 0.02, "RPBE": 0.27}, {"member": "Mo(110)", "note": "AlH2I* is 0.57 eV higher in rev-vdW-DF2 in the lowest pose found with no bond past the usual limit.", "rev-vdW-DF2": -0.2, "r²SCAN+rVV10": -0.2, "optB88-vdW": -0.2, "RPBE": -0.23}, {"member": "NiAl(100)", "rev-vdW-DF2": -0.3, "r²SCAN+rVV10": -0.29, "optB88-vdW": -0.33, "RPBE": -0.43}, {"member": "NiAl(110)", "rev-vdW-DF2": -0.1, "r²SCAN+rVV10": -0.16, "optB88-vdW": -0.02, "RPBE": 0.12}, {"member": "Ni₂Al₃(10-11)", "rev-vdW-DF2": -0.21, "r²SCAN+rVV10": -0.28, "optB88-vdW": -0.14, "RPBE": -0.18}, {"member": "RhAl(110)", "note": "AlH2I* is 0.38 eV higher in rev-vdW-DF2 in the lowest pose found with no bond past the usual limit.", "rev-vdW-DF2": -0.21, "r²SCAN+rVV10": -0.17, "optB88-vdW": -0.21, "RPBE": 0.05}, {"member": "γ-TiAl(110)", "note": "AlH2I* is 0.13 eV higher in rev-vdW-DF2 in the lowest pose found with no bond past the usual limit.", "rev-vdW-DF2": 0.37, "r²SCAN+rVV10": 0.41, "optB88-vdW": 0.35, "RPBE": 0.31}, {"member": "η₂-CuAl(001)", "rev-vdW-DF2": -0.13, "r²SCAN+rVV10": -0.02, "optB88-vdW": -0.14, "RPBE": 0.08}, {"member": "θ-CuAl₂(001)", "rev-vdW-DF2": -0.06, "r²SCAN+rVV10": -0.12, "optB88-vdW": -0.04, "RPBE": -0.02}, {"member": "θ-CuAl₂(101)", "rev-vdW-DF2": -0.12, "r²SCAN+rVV10": -0.21, "optB88-vdW": -0.1, "RPBE": 0.01}]}, {"quantity": "the barrier, as the rise from the reactants to the highest of them, the top and the products, in eV"}]}